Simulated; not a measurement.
{"formula": "CuZnGaSe3", "space_group": "Cm", "property": "point defect", "of": {"defect": "interstitial H"}, "method": {"name": "r²SCAN supercell at one k-point, searched from several starting structures in PBEsol, corrected for its size, and set against HSE06's band edges", "program": "VASP 6.6.1, with our DFT code for the band edges and the permittivity, and pydefect 0.10.1 for the correction", "known_error": "Hydrogen's levels were 0.07 eV from measured ones on average in eight semiconductors; formation energies were 0.5 eV off for Schottky and Frenkel pairs, nearly all in halides, and a like calculation of neutral oxygen vacancies was 0.8 eV off."}, "notes": ["H₂ is taken as no richer than at 1000 K and 1 bar, and all else is at 0 K.", "Only its likeliest places were calculated, so a lower one may have been missed. Only the nearest neighbours are listed, so longer bonds may be left out.", "The remaining notes are on the crystal's structure and ground state.", "r²SCAN puts Cu's and Ag's filled d levels too high, so such a compound's gap is typically 0.6 to 1.1 eV too narrow, and can close."], "caution": "Some of these results are doubtful; see the notes after them.", "structure": {"cell": {"a": 13.153, "b": 3.971, "c": 5.63, "beta": 115.33}, "sites": [["Cu", "2a", 0, 0, 0], ["Zn", "2a", 0.3358, 0, 0.3422], ["Ga", "2a", 0.6635, 0, 0.6838], ["Se", "2a", 0.1636, 0, 0.4212], ["Se", "2a", 0.4996, 0, 0.763], ["Se", "2a", 0.8347, 0, 0.0857]], "relaxed_in": "r²SCAN", "starting_structure": "a calculated one from the Materials Project"}, "values": {"host_band_gap_eV": 1.19, "stable_charges": [1, -1], "transition_levels": [{"charges": "+1/-1", "above_valence_band_eV": 0.84, "below_conduction_band_eV": 0.35}], "formation_energy_with_fermi_level_at_valence_band_top_eV": {"+1": 1.16, "0": 2.28, "-1": 2.84}, "formation_energy_with_fermi_level_in_mid_gap_eV": 1.75, "growth_for_these_energies": {"favours_the_defect": "most", "chemical_potentials_from_elements_at_0_K_eV": {"H": -0.71}, "in_equilibrium_with": ["H₂ gas at 1000 K and 1 bar"]}}, "ground_state": {"method": "r²SCAN", "program": "our DFT code", "energy_above_hull_meV_per_atom": 15, "magnetic_order": "none"}, "notes_on_the_results": {"notes": ["Charges from +1 to −1 were calculated, in a supercell of 48 atoms whose images lie 9.7 Å apart. There, at one mean-value k-point, away from Γ, VASP relaxed twelve defect structures with PBEsol, and then, with r²SCAN, the best at each charge that the defect held. A relaxation stops, often at its first step in the second functional, once it is predicted to gain under 4 meV more in the first or 8 meV in the second, and that gain is counted. One that runs out of steps may have up to 50 meV left. The size correction (after Kumagai and Oba) uses a static permittivity of 10.3 to 10.9 by axis, from our DFT code's perturbation theory with r²SCAN. That functional gives this crystal a direct gap of only 0.43 eV, so the permittivity is a rough one, from a coarse k-mesh that avoids the points of high symmetry.", "Aligned by the mean electrostatic potential, HSE06's valence-band top lies 0.56 eV below r²SCAN's, and its conduction-band bottom 0.20 eV above r²SCAN's, whose gap is 0.43 eV with the supercell's settings. Unless it is said below, a deep level stays put while those edges move, so its depth changes by that edge's shift.", "The level (+1/−1) takes more than one electron at once (negative U), and there the charge 0 lies 0.28 eV higher.", "At a charge of +1, it has 1 Se at 1.55 Å and 1 Cu at 1.77 Å. At a charge of −1, it has 2 Ga at 1.73 Å.", "The following capture's numbers are only for information, and aren't settled, since its level may in truth be shallow. At a charge of 0 the defect can capture an electron from the conduction-band bottom, which frees 0.63 eV. The atoms then move, by 7.9 amu^½ Å in mass-weighted distance, and give 1.03 eV to phonons, which is more than that, so it gives off no light. Of that relaxation, 0.06 eV is the correction for the cell's size, mostly for the ions' polarisation beyond it. The motion and its forces are only those within the cell. By the forces that set off that motion, the phonons' mean energy is 57 meV, and so the Huang–Rhys factor is 18. The two states' parabolas cross 0.04 eV up, which is the classical barrier to capture without light. Any error in HSE06's gap passes into these energies. This capture is at the level (0/−1), 0.56 eV above the valence-band top and 0.63 eV below the conduction-band bottom. That isn't among the levels above, since the state at a charge of 0 misses being stable by 0.28 eV where it comes nearest. In that state, with one unpaired electron and 55% of the atoms' spin on one Cu and one H, it has 1 Cu at 1.61 Å."]}, "run_times": {"this_property": ["Our DFT code, r²SCAN single point (6 atoms, 64 k-points): 9 s on 4 vCPUs (AMD EPYC).", "Our DFT code, HSE06 single point with band energies (6 atoms, 135 k-points, bands at 3 k-points): 2.0 min on 16 vCPUs (AMD EPYC).", "Our DFT code, r²SCAN single point with band energies (6 atoms, 135 k-points, bands at 4 k-points): 13 s on 4 vCPUs (AMD EPYC).", "Our DFT code, r²SCAN DFPT permittivity and Born charges with their ground state (6 atoms, 72 k-points): 1.7 min on 16 vCPUs (AMD EPYC).", "Our DFT code, r²SCAN DFPT Γ-point phonons with their ground state (6 atoms, 72 k-points): 6.8 min on 16 vCPUs (AMD EPYC).", "pydefect, finite-size charge corrections, 16 runs: 2 to 4 s each on 4 vCPUs, summing to 41 s.", "Its runs, timed or not, include those on the perfect crystal, and any on an element, but not those behind its hull of competing phases."]}}